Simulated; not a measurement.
{"formula": "CuGa5S8", "space_group": "P-42m", "property": "spin–orbit splittings at the band edges", "method": {"name": "r²SCAN with spin–orbit coupling", "program": "dft", "known_error": "In our tests on 11 semiconductors with no atom heavier than tellurium, r²SCAN's split-off energies were typically 5% under the measured ones (in Carrier and Wei, arXiv:cond-mat/0403409), while its gaps are usually too narrow, and its spin splittings have had only one test against measurement (Sakano et al., arXiv:1205.3005)."}, "notes": ["The bands, and so the gap, were made self-consistent with spin–orbit coupling, with no atom moved.", "The remaining notes are on the crystal's structure and ground state.", "r²SCAN puts Cu's and Ag's filled d levels too high, so such a compound's gap is typically 0.6 to 1.1 eV too narrow, and can close."], "caution": "The crystal's structure or ground state is in some doubt; see the notes after the results.", "values": {"r²SCAN_gap_without_the_coupling_eV": 1.39, "r²SCAN_gap_with_the_coupling_eV": 1.36, "valence_top_at": "A", "conduction_bottom_at": "Γ", "valence_spin_splitting_meV": 0, "valence_spin_splitting_coefficient_α_eV_Å": "under 0.05", "conduction_spin_splitting_meV": 0, "conduction_spin_splitting_coefficient_α_eV_Å": "under 0.05"}, "measured": ["Measured on CuGa5S8 (amorphous): band gap 2.0 eV (film, spray pyrolysis).", "Measured on CuGa5S8 (amorphous): band gap 2.0 eV (film, spray-pyrolysed)."], "structure": {"cell": {"a": 5.2, "c": 10.667}, "sites": [["Cu", "1a", 0, 0, 0], ["Ga", "1b", 0.5, 0.5, 0.5], ["Ga", "4m", 0, 0.5, 0.2459], ["S", "4n", 0.24, 0.24, 0.3822], ["S", "4n", 0.2547, 0.2547, 0.876]], "relaxed_in": "r²SCAN", "starting_structure": "a calculated one, made by putting other elements into a structure from the Materials Project or the Crystallography Open Database and relaxing it with the learned potential PET-OMat"}, "ground_state": {"method": "r²SCAN", "program": "dft", "energy_above_hull_meV_per_atom": 6, "magnetic_order": "none"}, "notes_on_the_results": {"notes": ["Without the coupling, neither edge is a threefold level that lies clear of the other bands, so no split-off energy is given.", "Spins at the valence edge: the band's two branches lie within 1 meV of each other. Near A they have no splitting that is linear in k, or one with a coefficient under 0.05 eV Å.", "Spins at the conduction edge: the band's two branches lie within 1 meV of each other. Near Γ they have no splitting that is linear in k, or one with a coefficient under 0.05 eV Å. The fit gives about 0.028, which is too small to be resolved here.", "The remaining notes are on the crystal's structure and ground state.", "The crystal lies 6 meV per atom above another structure of this formula, one built by analogy with a form of CuIn₅Te₈, in space group C2."]}, "run_times": {"this_property": ["r²SCAN+SOC single point with band energies (14 atoms, 36 k-points, with a search for the band edges over many further k-points): 58 s on 16 vCPUs (AMD EPYC)."]}}